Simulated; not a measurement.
{"formula": "Tl5FeCl8", "space_group": "F-43m", "property": "relaxed structure and formation energy", "method": {"name": "r²SCAN+U+rVV10 (U = 2.5 eV on Fe)", "program": "our DFT code", "known_error": "On oxides and halides with a U in our tests, it missed measured formation enthalpies by 0.03 eV per atom and volumes by 2% on average. Its competing phases and elements may have used any of our builds. Put on one zero, their energies agreed within 0.13 meV per atom in nine of ten, but about one magnetic run in fifty ended in another state."}, "notes": ["A learned potential took the relaxation's first steps, and DFT finished it. No distortion of lower symmetry was looked for, except any that an order of spins or orbitals brings, so the crystal may be unstable against one.", "The values with spin–orbit coupling rest on a further run, with no atom moved and the spins started along c. All the others leave it out. In our tests on six compounds, our DFT code and VASP differed by 0.01 eV per atom on average in the coupling's effect on the formation energy.", "The hull is built from a list of measured and predicted phases of these elements, in the same method. Most of those were relaxed by a learned potential and then loosely by DFT, which in a few left the potential's cell as it was.", "The energies of the metals with a U, and of O₂, F₂ and Cl₂, each have a shift that is fitted to measured formation enthalpies.", "A label such as Tl1 counts that element's sites, in the structure's order.", "The formation energy is relative to hcp Tl, Fe's fitted energy and Cl₂'s fitted energy.", "Our list of phases has no other structure of this formula, so none was compared.", "Its gap is called direct or indirect in the zone of the magnetic cell, which is twice as large as the crystal's primitive cell and folds its bands.", "In our tests on five chlorides and bromides, the gap in r²SCAN with a U was up to 1.5 eV too narrow.", "r²SCAN+U+rVV10 can choose the wrong magnetic order, or give one to a crystal that really has none."], "structure": {"cell": {"a": 12.46}, "sites": [["Tl", "4a", 0, 0, 0], ["Tl", "16e", 0.6225, 0.6225, 0.6225], ["Fe", "4c", 0.25, 0.25, 0.25], ["Cl", "16e", 0.3523, 0.3523, 0.3523], ["Cl", "16e", 0.8595, 0.8595, 0.8595]], "relaxed_in": "r²SCAN+U+rVV10 (U = 2.5 eV on Fe)", "before_relaxation": {"source": "a calculated one from the Alexandria database", "space_group": "F-43m", "cell": {"a": 12.829}, "sites": [["Tl", "4a", 0, 0, 0], ["Tl", "16e", 0.6264, 0.6264, 0.6264], ["Fe", "4c", 0.25, 0.25, 0.25], ["Cl", "16e", 0.3497, 0.3497, 0.3497], ["Cl", "16e", 0.8614, 0.8614, 0.8614]]}}, "values": {"formation_energy_eV_per_atom": -1.069, "energy_above_hull_meV_per_atom": 87, "band_gap_eV": 1.66, "gap_is_direct": false, "least_direct_gap_eV": 1.67, "density_g_per_cm3": 4.67, "volume_Å3_per_atom": 34.54, "magnetic_order": "antiferromagnetic", "kind_of_order_is_decided_in_this_method": true, "net_moment_μB_per_formula_unit": 0.0, "formation_energy_with_spin_orbit_eV_per_atom": -1.008, "band_gap_with_spin_orbit_eV": 1.64, "dimensions_of_bonding": 3, "is_polar": false, "nearest_neighbours_Å": {"Fe–Cl": 2.21, "Tl–Cl": 2.97}, "neighbours": {"Tl1": "4 Cl at 3.03 Å [TlCl₄ tetrahedron]", "Tl2": "6 Cl (3 at 2.97 and 3 at 3.40 Å)", "Fe": "4 Cl at 2.21 Å [FeCl₄ tetrahedron]", "Cl1": "1 Fe at 2.21 Å and 3 Tl at 3.40 Å", "Cl2": "4 Tl (3 at 2.97 and 1 at 3.03 Å)"}, "lowest_mixture_of_other_formulas": [{"formula": "Tl2Cl3", "space_group": "Pnma", "share_of_atoms": 0.357, "formation_energy_eV_per_atom": -1.08, "structure_is_from": "the Materials Project"}, {"formula": "TlFeCl3", "space_group": "Pnma", "share_of_atoms": 0.357, "formation_energy_eV_per_atom": -1.23, "structure_is_by_analogy": true}, {"formula": "TlCl", "space_group": "Pm-3m", "share_of_atoms": 0.286, "formation_energy_eV_per_atom": -1.158, "structure_is_from": "the Materials Project"}], "energy_above_that_mixture_meV_per_atom": 87}, "notes_on_the_results": {"notes": ["Through its 4 Cl, Tl1 shares corners with 12 Tl (Tl–Cl–Tl 119°). Through its 6 Cl, Tl2 shares edges with 6 Tl, and corners with 3 Tl (Tl–Cl–Tl 119°) and 3 Fe. Through its 4 Cl, Fe shares corners with 12 Tl.", "The spins lie 8.8 Å or more apart and hardly couple, so they would be paramagnetic at all but the lowest temperatures.", "Occupations of the d shells' natural orbitals, out of 1 for each spin, with U = 2.5 eV on Fe: Fe, majority 1.00 × 2, 0.99 × 3 and minority 0.25 × 3, 0.13 × 2."]}, "run_times": {"relaxation_and_ground_state": ["The learned potential PET-OMat, first guess at the structure, which DFT may not use (14 atoms): 10 s on 4 vCPUs (AMD EPYC).", "Our DFT code, r²SCAN+U+rVV10 single point, 5 runs (spin-polarised): from 7 s (14 atoms, 16 k-points, light settings) to 15 s (28 atoms, 8 k-points, light settings) on 4 vCPUs, summing to 59 s.", "Our DFT code, r²SCAN+U+rVV10 single point (28 atoms, 16 k-points, spin-polarised, light settings): 12 s on 16 vCPUs (Intel Xeon).", "Our DFT code, r²SCAN+U+rVV10 relaxation, 4 runs (spin-polarised): from 11 s (14 atoms, 16 k-points, 7 steps) to 34 s (14 atoms, 108 k-points, 2 steps) on 16 vCPUs, summing to 77 s.", "Our DFT code, r²SCAN+U+rVV10 single point (14 atoms, 16 k-points, light settings): 19 s on 4 vCPUs (AMD EPYC).", "Our DFT code, r²SCAN+U+rVV10 single point with band energies, 3 runs (28 atoms, spin-polarised): from 18 s (8 k-points, bands at 8 k-points) to 78 s (54 k-points, bands at 17 k-points) on 16 vCPUs, summing to 2.6 min.", "Our DFT code, r²SCAN+U+rVV10+SOC single point with band energies (28 atoms, 8 k-points, bands at 8 k-points): 32 s on 16 vCPUs (AMD EPYC).", "Together these used 81 vCPU-minutes."]}}